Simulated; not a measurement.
{"formula": "ZrSiO4", "space_group": "I4_1/amd", "property": "a calculation that gave no result", "of": {"calculation": "a search for hops in a learned potential", "settings": {"ion": "Zr", "by": "interstitial"}}, "method": {"name": "a search for hops in a learned potential, for the crystal as relaxed in r²SCAN", "program": "UPET 0.3.1, and the DFT code"}, "notes": ["The remaining notes are on the crystal's structure and ground state.", "The gap in r²SCAN is typically 20 to 30% too narrow, by our tests."], "structure": {"origin_choice": 2, "cell": {"a": 6.624, "c": 5.988}, "sites": [["Zr", "4a", 0, 0.75, 0.125], ["Si", "4b", 0, 0.25, 0.375], ["O", "16h", 0, 0.066, 0.1959]], "relaxed_in": "r²SCAN", "starting_structure": "a measured one from the Crystallography Open Database"}, "ground_state": {"method": "r²SCAN", "program": "dft", "energy_above_hull_meV_per_atom": 0, "magnetic_order": "none"}, "notes_on_the_results": {"notes": ["No barrier is given for interstitial Zr, since the search in the learned potential failed to reach the saddle of a hop that may decide the barrier, and a second search, in PET-OMat, gave no sound path either. So DFT had no sound path to calculate. The search ran in the learned potential PET-MAD, in a supercell of 48 atoms that repeats every 8.9 Å, with the crystal's lattice held. The interstitial and its saddles were then relaxed again in a cell of 288 atoms (15.2 Å), whose energies are given. The potential has no notion of charge. The interstitial is at (0.25, 0.00, 0.12), with 6 O at 2.17 to 2.46 Å and 3 Si at 2.56 to 2.93 Å. Energies are counted from the interstitial's lowest form. The lowest hops are one of 1.50 Å along c, with its saddle at 0.10 eV (0.58 in the smaller cell); one in which 2 atoms move together, by 2.34 and 2.34 Å, at 0.33 eV (2.39 in the smaller cell); one in which 2 atoms move together, by 2.79 and 2.77 Å, at 0.33 eV (2.40 in the smaller cell); one in which 2 atoms move together, by 2.77 and 2.34 Å, at 0.34 eV (2.40 in the smaller cell); another in which 2 atoms move together, by 2.79 and 2.77 Å, at 3.31 eV in the smaller cell. A saddle that is given only for the smaller cell couldn't be followed into the larger. Of 27 candidate hops, 11 were followed to a saddle, and 5 of those proved to be several hops in a row. As the potential relaxes them, without DFT, the hops that it followed to a saddle cross the crystal along c at 0.10 eV, which fails a check and may be far off. That figure doesn't count as a value. Halfway along, and roughly relaxed by the potential in the smaller cell, one hop whose saddle wasn't reached lies at 0.07 eV. The search broke down there, so that is no result. Every barrier, place, length and energy here, but the perfect crystal's, comes from structures that the learned potential relaxed and DFT didn't. Fixed settings of the search for hops, unless a run says otherwise: BFGS relaxes the defect's forms to 0.015 eV/Å or for 150 steps, whichever comes first. A band starts with 5 to 9 images between its ends, and has springs of 1 eV/Å² and the improved tangent. FIRE moves it to 0.3 eV/Å or for 25 steps, and then, with its top image climbing and looser limits for the others, to 0.04 eV/Å or for 80 steps. A band that passes a resting place is split there. A top image that hasn't settled is then moved on its own, by BFGS. A hop is given up if its ends relax to other places, if over 0.12 eV/Å is left on its top image, or if an atom jumps over 2.2 Å between images. In a larger cell BFGS relaxes each form and saddle to 0.01 eV/Å or for 110 steps, with a saddle kept from moving along its band. Any band still running 120 minutes into the search is stopped, and so is any relaxation at 180 minutes. Within one search, any second potential only recalculates the energies, with no atom moved, and its figures aren't given here."]}, "run_times": {"this_calculation": ["The learned potential PET-MAD, relaxations and nudged elastic bands for an interstitial's hops (49 atoms, at least 11 paths, minima and saddles relaxed again with 289 atoms): 52 min on 16 vCPUs (AMD EPYC).", "The learned potential PET-OMat, relaxations and nudged elastic bands for an interstitial's hops (49 atoms, at least 5 paths, minima and saddles relaxed again with 289 atoms): 17 min on 16 vCPUs (AMD EPYC).", "Together these used 18 vCPU-hours."]}}